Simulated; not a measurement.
{"formula": "CdZnSe2", "space_group": "P-4m2", "property": "point defect", "of": {"defect": "In on Cd's site"}, "method": {"name": "DD-RSH-CAM supercell at one k-point, with the atoms held where r²SCAN+rVV10 left them after a search in PBEsol, and corrected for its size", "program": "VASP 6.6.1, with our DFT code for the band gap and the permittivities, and pydefect 0.10.1 for the correction", "known_error": "Seventeen donors' levels were 0.19 eV from measured ones on average, but the six deeper than 0.1 eV were 0.4 off and the worst 1.7."}, "notes": ["Charges from +1 to −1 were calculated, in a supercell of 48 atoms whose images lie 11.0 Å apart. There, at one mean-value k-point, away from Γ, VASP relaxed ten defect structures with PBEsol, and then, with r²SCAN+rVV10, the best at each charge that the defect held. A relaxation stops, often at its first step in the second functional, once it is predicted to gain under 4 meV more in the first or 8 meV in the second, and that gain is counted. One that runs out of steps may have up to 50 meV left. The size correction (after Kumagai and Oba) uses a static permittivity of 9.6 to 9.8 by axis.", "Only the nearest neighbours are listed, so longer bonds may be left out.", "A shallow level's depth isn't the hybrid's own, since the model takes its mass and permittivity from the study in r²SCAN.", "The remaining notes are on the crystal's structure and ground state.", "The gap in r²SCAN+rVV10 is typically 20 to 30% too narrow, by our tests."], "structure": {"cell": {"a": 4.125, "c": 5.939}, "sites": [["Cd", "1a", 0, 0, 0], ["Zn", "1c", 0.5, 0.5, 0.5], ["Se", "2g", 0, 0.5, 0.2739]], "relaxed_in": "r²SCAN+rVV10", "starting_structure": "a calculated one from the Materials Project"}, "values": {"host_band_gap_eV": 2.38, "stable_charges": [1, 0], "transition_levels": [{"charges": "+1/0", "above_valence_band_eV": 2.37, "below_conduction_band_eV": 0.02, "kind": "shallow donor"}]}, "ground_state": {"method": "r²SCAN+rVV10", "program": "our DFT code", "energy_above_hull_meV_per_atom": 14, "magnetic_order": "none"}, "notes_on_the_results": {"notes": ["VASP then ran DD-RSH-CAM on three of the defect's structures and on the perfect cell, with the atoms held. Those are the states that were stable in r²SCAN or might become so, and the hybrid hasn't tested any other charge. The valence-band top is the perfect cell's highest level, moved by r²SCAN's step from its k-point to the true top, and the gap of 2.4 eV is DD-RSH-CAM's by our DFT code. DD-RSH-CAM's share of exact exchange falls from 100% at short range to 15% at long range, which is the inverse of the crystal's electronic permittivity, and is half way between at 0.4 Å.", "As the Fermi level rises through the gap, the defect's charge goes from +1 to 0. (+1/0) is shallow: no deeper state of its electron was found, and a hydrogen-like model with a calculated band mass of 0.12 free-electron masses binds it by roughly 0.018 eV. No negative state was found to be stable in the gap (though the crossing (+1/−1) lies only 0.45 eV inside the conduction band).", "Counting from the valence-band top, the study from r²SCAN+rVV10's energies, in HSE06's gap of 1.8 eV, has (+1/0) shallow, about 0.018 eV from the conduction-band bottom by a hydrogen-like model.", "At a charge of +1, it has 4 Se at 2.58 Å, where Cd had 4 Se at 2.63 Å.", "The remaining notes are on the crystal's structure and ground state.", "Another structure of this formula, one built by analogy in space group I-42d, lies 10 meV per atom below the crystal."]}, "run_times": {"this_property": ["Our DFT code, r²SCAN DFPT permittivity and Born charges with their ground state (4 atoms, 216 k-points, 1,000-point k-mesh for the density and further k-points of its own for the field's response): 58 s on 4 vCPUs (AMD EPYC).", "Our DFT code, RPA@r²SCAN dielectric matrix at one q-point with its ground state (4 atoms, 4 k-points, 907 empty bands, 150 eV screening cutoff): 8 s on 16 vCPUs (AMD EPYC).", "Our DFT code, DD-RSH-CAM single point (4 atoms, 245 k-points): 34 s on 16 vCPUs (AMD EPYC).", "Our DFT code, r²SCAN single point, 2 runs (4 atoms): 8 s (96 k-points) and 8 s (392 k-points) on 4 vCPUs (AMD EPYC).", "Our DFT code, r²SCAN single point with band energies, 3 runs (4 atoms): from 6 s (96 k-points, bands at 3 k-points) to 13 s (245 k-points, bands at 4 k-points) on 4 vCPUs, summing to 28 s.", "Our DFT code, HSE06 single point (4 atoms, 245 k-points): 20 s on 16 vCPUs (AMD EPYC).", "Our DFT code, r²SCAN DFPT Γ-point phonons, permittivity and Born charges with their ground state (4 atoms, 216 k-points, 1,000-point k-mesh for the density and further k-points of its own for the field's response): 3.3 min on 4 vCPUs (Intel Xeon).", "pydefect, finite-size charge corrections, 16 runs: 2 to 3 s each on 4 vCPUs (AMD EPYC), summing to 40 s.", "Its runs, timed or not, include those on the perfect crystal, and the semilocal search for the defect's structures."]}}